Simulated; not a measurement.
{"formula": "Ra4CeMn3O12", "space_group": "R-3m", "property": "band gap", "method": {"name": "HSE06, without phonons or spin–orbit coupling, but for the values that name the coupling", "program": "dft", "known_error": "In our tests on 44 magnetic insulators of 3d metals, HSE06 missed the measured gap, mostly an edge of absorption, by 0.7 eV on average, and was usually too wide."}, "notes": ["Whether the gap is direct is judged in the zone of the magnetic cell, which is twice as large as the crystal's primitive cell and folds its bands.", "Excitations within a partly filled d shell can absorb light far below this gap.", "That is with the moments along c, and is only an estimate, since a magnet's band edges may be other states in the two methods.", "The remaining notes are on the crystal's structure and ground state.", "Nearly all the compounds of Ra from which the hull is built are copies of like elements' compounds, so a missing competing phase is likelier than usual.", "r²SCAN+U can choose the wrong magnetic order, or give one to a crystal that really has none."], "structure": {"cell": {"a": 5.926, "c": 28.844}, "sites": [["Ra", "6c", 0, 0, 0.131], ["Ra", "6c", 0, 0, 0.2837], ["Ce", "3a", 0, 0, 0], ["Mn", "3b", 0, 0, 0.5], ["Mn", "6c", 0, 0, 0.4128], ["O", "18h", 0.1427, 0.8573, 0.4577], ["O", "18h", 0.1552, 0.8448, 0.6225]], "relaxed_in": "r²SCAN+U (U = 1 eV on Ce and 1.7 eV on Mn)", "starting_structure": "a guess, made by putting other elements into another crystal's structure, with its cell estimated from like compounds, by learned potentials and a fit to DFT's volumes"}, "values": {"band_gap_eV": 3.7, "gap_type": "direct", "least_direct_gap_eV": 3.7, "band_gap_with_spin_orbit_eV": 3.62, "sizes_of_the_largest_moments_within_atomic_spheres_μB": {"Mn": 2.62}}, "ground_state": {"method": "r²SCAN+U", "program": "dft", "energy_above_hull_meV_per_atom": 0, "band_gap_eV": 2.39, "band_gap_with_spin_orbit_eV": 2.31, "magnetic_order": "antiferromagnetic"}, "notes_on_the_results": {"notes": ["The gap with spin–orbit coupling is HSE06's, less the 0.08 eV that the coupling takes from the gap in r²SCAN+U on this structure."]}, "run_times": {"this_property": ["HSE06 single point (40 atoms, 16 k-points, spin-polarised): 6.2 min on 32 vCPUs (Intel Xeon)."]}}